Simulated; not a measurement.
{"formula": "Mg2ZnN2", "space_group": "I4/mmm", "property": "infrared spectrum", "method": {"name": "r²SCAN, from the harmonic vibrations at Γ and the Born charges", "program": "dft", "known_error": "In our tests of r²SCAN on 200 measured infrared and Raman lines of 41 crystals, half of the frequencies were within 1.6% and nine in ten within 7%, soft ones worst, but no intensity was compared with a measurement."}, "notes": ["By symmetry, the optical modes are 2A1g + 2Eg, seen in Raman spectra alone; and 2A2u + 2Eu, seen in infrared spectra alone.", "The lines are at their harmonic, transverse frequencies. Stability away from Γ wasn't calculated. Intensities are areas, averaged over directions and for a mole of the formula as it's written. A relative one has the largest as 100, and is null where symmetry forbids the line. Brackets give the direction of the field that is absorbed. Only the main shares of the kinetic energy are given. A line with no motion named may still stretch bonds."], "values": {"infrared_active_lines": 4, "strongest_line_cm-1": 360, "its_intensity_km_per_mol": 2124, "total_intensity_km_per_mol": 3915, "highest_polar_longitudinal_frequency_cm-1": 823, "lines": [{"frequency_cm-1": 165, "symmetry": "Eu (⊥ c)", "relative_intensity": 0, "raman_active": false, "kinetic_energy": "Zn 53%, Mg 36%"}, {"frequency_cm-1": 231, "symmetry": "Eg", "relative_intensity": null, "raman_active": true, "kinetic_energy": "Mg 61%, N 39%"}, {"frequency_cm-1": 356, "symmetry": "A1g", "relative_intensity": null, "raman_active": true, "kinetic_energy": "Mg 100%"}, {"frequency_cm-1": 357, "symmetry": "Eg", "relative_intensity": null, "raman_active": true, "kinetic_energy": "N 61%, Mg 39%", "motion": "turns ZnN₂ groups"}, {"frequency_cm-1": 360, "symmetry": "Eu (⊥ c)", "relative_intensity": 100, "raman_active": false, "kinetic_energy": "N 69%, Mg 30%", "motion": "stretches Mg–N"}, {"frequency_cm-1": 366, "symmetry": "A2u (∥ c)", "relative_intensity": 13, "raman_active": false, "kinetic_energy": "Mg 64%, Zn 32%"}, {"frequency_cm-1": 701, "symmetry": "A2u (∥ c)", "relative_intensity": 72, "raman_active": false, "kinetic_energy": "N 77%, Zn 22%", "motion": "stretches Zn–N antisymmetrically"}, {"frequency_cm-1": 739, "symmetry": "A1g", "relative_intensity": null, "raman_active": true, "kinetic_energy": "N 100%", "motion": "stretches Zn–N symmetrically"}]}, "structure": {"cell": {"a": 3.128, "c": 12.132}, "sites": [["Mg", "4e", 0, 0, 0.3277], ["Zn", "2a", 0, 0, 0], ["N", "4e", 0, 0, 0.1504]], "relaxed_in": "r²SCAN", "starting_structure": "a calculated one, made by putting other elements into a structure from the Materials Project or the Crystallography Open Database and relaxing it with the learned potential PET-OMat"}, "ground_state": {"method": "r²SCAN", "program": "dft", "energy_above_hull_meV_per_atom": 62, "magnetic_order": "none"}, "notes_on_the_results": {"notes": ["The Born charges, as means over directions and each element's atoms, are 2.05 for Mg, 1.03 for Zn and −2.56 for N.", "The remaining notes are on the crystal's structure and ground state.", "The crystal lies 62 meV per atom above another structure of this formula, one from our own calculations in space group I4/mmm too but with its atoms arranged differently.", "At its size, the gap in r²SCAN is typically 20 to 40% too narrow, by our tests, and can be under half the real one."]}, "run_times": {"this_property": ["r²SCAN DFPT Γ-point phonons, permittivity and Born charges with their ground state (5 atoms, 400 k-points, further k-points of its own for the field's response): 14 s on 16 vCPUs (AMD EPYC)."]}}